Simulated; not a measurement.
{"formula": "Y5Ga2Bi2", "space_group": "Cmce", "property": "relaxed structure and formation energy", "method": {"name": "r²SCAN+rVV10", "program": "our DFT code"}, "notes": ["A learned potential took the relaxation's first steps, and DFT finished it. No distortion of lower symmetry was looked for, except any that an order of spins or orbitals brings, so the crystal may be unstable against one.", "The values with spin–orbit coupling rest on a further run, with no atom moved and the spins started along c. All the others leave it out. In our tests on six compounds, our DFT code and VASP differed by 0.01 eV per atom on average in the coupling's effect on the formation energy.", "The hull is built from a list of measured and predicted phases of these elements, in the same method. Most of those were relaxed by a learned potential and then loosely by DFT, which in a few left the potential's cell as it was.", "In our tests the cohesive energies of 22 transition metals missed by 0.4 eV per atom on average, and a compound carries its elements' errors in proportion.", "Without spin–orbit coupling, which lowers free atoms of Tl, Pb, Bi and Po, the cohesive energy is too high.", "A label such as Y1 counts that element's sites, in the structure's order.", "Our list of phases has no other structure of this formula, so none was compared."], "caution": "Some of these results are doubtful; see the notes after them.", "values": {"formation_energy_eV_per_atom": -0.907, "energy_above_hull_meV_per_atom": 0, "cohesive_energy_eV_per_atom": 4.56, "band_gap_eV": 0.0, "states_at_fermi_level_per_eV_per_atom": null, "unenhanced_sommerfeld_coefficient_mJ_per_K2_per_mol_of_atoms": null, "density_g_per_cm3": 6.78, "volume_Å3_per_atom": 27.29, "magnetic_order": "ferromagnetic", "kind_of_order_is_decided_in_this_method": false, "net_moment_μB_per_formula_unit": 0.98, "formation_energy_with_spin_orbit_eV_per_atom": -0.895, "band_gap_with_spin_orbit_eV": 0.0, "states_at_fermi_level_with_spin_orbit_per_eV_per_atom": null, "dimensions_of_bonding": 3, "is_polar": false, "nearest_neighbours_Å": {"Ga–Ga": 2.81, "Y–Ga": 3.04, "Y–Bi": 3.2}, "neighbours": {"Y1": "4 Ga (2 at 3.15 and 2 at 3.16 Å), 2 Bi at 3.20 Å and 8 Y (4 at 3.55 and 4 at 3.56 Å)", "Y2": "3 Ga (1 at 3.04, 1 at 3.06 and 1 at 3.07 Å), 3 Bi (1 at 3.20, 1 at 3.21 and 1 at 3.22 Å) and 2 Y at 3.55 and 3.56 Å", "Ga": "1 Ga at 2.81 Å and 8 Y at 3.04 to 3.16 Å", "Bi": "7 Y (3 at 3.20, 2 at 3.21 and 2 at 3.22 Å)"}, "lowest_mixture_of_other_formulas": [{"formula": "Y5GaBi2", "space_group": "Pnma", "share_of_atoms": 0.444, "formation_energy_eV_per_atom": -0.834, "structure_is_by_analogy": true}, {"formula": "YGa", "space_group": "Cmcm", "share_of_atoms": 0.333, "formation_energy_eV_per_atom": -0.773, "structure_is_from": "the Materials Project"}, {"formula": "YBi", "space_group": "Fm-3m", "share_of_atoms": 0.222, "formation_energy_eV_per_atom": -1.141, "structure_is_from": "the Materials Project"}], "energy_above_that_mixture_meV_per_atom": -25}, "structure": {"cell": {"a": 15.442, "b": 7.972, "c": 7.979}, "sites": [["Y", "4a", 0, 0, 0], ["Y", "16g", 0.1265, 0.1688, 0.3319], ["Ga", "8f", 0, 0.1253, 0.6243], ["Bi", "8d", 0.207, 0, 0]], "relaxed_in": "r²SCAN+rVV10", "before_relaxation": {"source": "a calculated one from the Alexandria database", "space_group": "Cmce", "cell": {"a": 15.603, "b": 8.018, "c": 8.023}, "sites": [["Y", "4a", 0, 0, 0], ["Y", "16g", 0.1266, 0.1691, 0.3314], ["Ga", "8f", 0, 0.1266, 0.6257], ["Bi", "8d", 0.2077, 0, 0]]}}, "notes_on_the_results": {"notes": ["The formation energy is relative to hcp Y (ferromagnetic in r²SCAN+rVV10, unlike the real metal; the moments lower that metal by about 40 meV per Y atom), α-Ga and rhombohedral Bi.", "The relaxed crystal is itself among the listed phases, one from Alexandria.", "The magnetic order is undecided, since a rougher run with opposed spins, which are slight within the atomic spheres, ended near or below parallel spins and wasn't followed up. DFT often gives a metal weak moments that the real one lacks, so this one's may not be real.", "It has no gap, as the valence and conduction bands overlap, by at least 0.31 eV.", "With spin–orbit coupling it has no gap, as the valence and conduction bands, of both spins together, overlap by at least 0.31 eV. Without it there is none, as they overlap by at least 0.31 eV. The two overlaps come from different k-points, so a change in them needn't all be the coupling's.", "No value is given for the states at the Fermi level or the Sommerfeld coefficient, since the states vary too steeply with energy there for an average to describe them."], "on_the_method": {"known_error": "On compounds with a large volume per atom in our tests, it missed measured formation enthalpies by 0.06 eV per atom and volumes by 1.7% on average. Its competing phases and elements may have used any of our builds. Put on one zero, their energies agreed within 0.13 meV per atom in nine of ten, but about one magnetic run in fifty ended in another state."}}, "run_times": {"relaxation_and_ground_state": ["The learned potential PET-MAD, first guess at the structure, which DFT may not use (18 atoms): 13 s on 4 vCPUs (Intel Xeon).", "Our DFT code, r²SCAN+rVV10 single point (18 atoms, 16 k-points, spin-polarised): 23 s on 4 vCPUs (AMD EPYC).", "Our DFT code, r²SCAN+rVV10 single point, 12 runs: from 9 s (18 atoms, 90 k-points, light settings) to 2.4 min (36 atoms, 72 k-points, spin-polarised, light settings) on 16 vCPUs (AMD EPYC), summing to 8.8 min.", "Our DFT code, r²SCAN+rVV10 relaxation, 2 runs (18 atoms, 90 k-points): 18 s (4 steps) and 37 s (spin-polarised, 5 steps) on 16 vCPUs (AMD EPYC).", "Our DFT code, r²SCAN+rVV10 single point with band energies, 6 runs (18 atoms, 200 k-points, spin-polarised): from 35 s (bands at 22 k-points) to 63 s (bands at 122 k-points) on 16 vCPUs (AMD EPYC), summing to 4.7 min.", "Our DFT code, r²SCAN+rVV10 single point with density of states (18 atoms, 36 k-points, 288-point k-mesh for the density of states, spin-polarised): 26 s on 16 vCPUs (AMD EPYC).", "Our DFT code, r²SCAN+rVV10+SOC single point with density of states (18 atoms, 36 k-points, 288-point k-mesh for the density of states): 81 s on 16 vCPUs (AMD EPYC).", "Our DFT code, r²SCAN+rVV10+SOC single point with band energies (18 atoms, 36 k-points, bands at 18 k-points): 59 s on 16 vCPUs (AMD EPYC).", "Together these used 4.6 vCPU-hours."]}}